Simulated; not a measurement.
{"material": "amorphous Ta₀.₇Ca₀.₃O₂.₀₅ on 4H-SiC", "family": "amorphous insulators on GaN and silicon carbide", "design": {"channel": "4H-SiC", "host": "Ta", "guest": "Ca", "share": 0.3, "nitrogen": 0}, "what": "one periodic stack of amorphous Ta₀.₇Ca₀.₃O₂.₀₅ and 4H-SiC(0001), with two interfaces", "formula": "Ca9Ta22C120H24O76Si120", "method": "Quenched from the melt with the learned potential PET-MAD, and partly relaxed in r²SCAN with the channel's inner planes held. The barriers use this stack's line-up, HSE06 edges for the channel, and dielectric-dependent PBE0 edges for the vibrating glass. The channel is two mirrored halves, whose backs are capped with hydrogen and face each other across a gap.", "check_against_measurements": {"summary": "Barriers for holes were compared with 18 photoemission values from three groups, mostly of simple oxides on GaN. A change of insulator within one group's values was 0.63 eV off, against 1.03 eV for predicting no change, but among the metal oxides alone it was hardly better than predicting no change. Barriers for electrons failed the same check (1.6 eV off, no better than no change), and oxynitrides, the interface's own dipole and the other properties are unchecked.", "properties": {"barrier for holes": {"bar": "missed, with an error in a change of 0.63 eV, where 0.5 was allowed and predicting no change gives 1.03", "least_change_taken_as_resolved": "0.65 eV"}}, "failed": {"barrier for electrons": "an error in a change of 1.63 eV, against a bar of 0.50 and 1.60 for predicting no change"}}, "known_limit": "Against 12 measured cases on GaN and SiC, ten of this method's conduction edges were within about 0.8 eV, as often high as low. MgO's was about 3 eV too low, and that of an oxide of Al and Ti 1.5 eV too high. So a change in the barrier for electrons between insulators was no better than predicting none.", "caveats": ["By our own rule, a cell is partly crystallised if its cations' strongest Bragg peak is over half a perfect crystal's. Glassy ones have 0.15 to 0.4 of it, and some lie between.", "The hybrid's gaps of these glasses can miss those of real films by about 2 eV either way. Silica's is 9.9 eV against a measured 8.9 (Afanas'ev and Stesmans, 2000), and MgO's barriers on GaN are 2.3 eV for holes and 0.1 for electrons, against a measured 1.2 and 2.8 (Supardan and colleagues, 2019)."], "quench_ps": 13.8, "partly_crystallised": false, "strongest_bragg_peak_of_the_cations": 0.264, "barriers_ev": {"electrons": 0.309, "holes": 2.577}, "r2scan_gap_at_one_k_point_ev": 1.538, "largest_force_left_ev_angstrom": 0.572, "structure_from_learned_potential": {"lattice_angstrom": [[9.228, 5.328, 0.0], [-9.228, 5.328, 0.0], [0.0, 0.0, 46.338]], "sites_fractional": [["Si", 0.0026, 0.4986, 0.5933], ["Si", 0.1664, 0.8334, 0.5934], ["Si", 0.9997, 0.0015, 0.5929], ["Si", 0.1651, 0.3332, 0.5915], ["Si", 0.3359, 0.6681, 0.5904], ["Si", 0.3327, 0.1688, 0.59], ["Si", 0.5017, 0.5042, 0.5908], ["Si", 0.6674, 0.8424, 0.5925], ["Si", 0.4986, 0.0062, 0.5924], ["Si", 0.6662, 0.3371, 0.592], ["Si", 0.8358, 0.67, 0.5914], ["Si", 0.8341, 0.1668, 0.5914], ["C", 0.1668, 0.6664, 0.5787], ["C", 0.332, 0.0004, 0.578], ["C", 0.1661, 0.1682, 0.5778], ["C", 0.3336, 0.4999, 0.5777], ["C", 0.5003, 0.8392, 0.5781], ["C", 0.5015, 0.3374, 0.5774], ["C", 0.6684, 0.6731, 0.5785], ["C", 0.8335, 0.0021, 0.5778], ["C", 0.6673, 0.1701, 0.5787], ["C", 0.8356, 0.5014, 0.5789], ["C", 0.0014, 0.8347, 0.5784], ["C", 0.9991, 0.3333, 0.5778], ["Si", 0.1661, 0.6665, 0.5377], ["Si", 0.3328, 0.9993, 0.5374], ["Si", 0.1661, 0.1667, 0.5373], ["Si", 0.3331, 0.4994, 0.537], ["Si", 0.5002, 0.8349, 0.5373], ["Si", 0.5004, 0.3342, 0.5369], ["Si", 0.6673, 0.6684, 0.5374], ["Si", 0.8333, 0.0001, 0.5373], ["Si", 0.6667, 0.1673, 0.5375], ["Si", 0.8341, 0.5001, 0.5377], ["Si", 0.0004, 0.8336, 0.5377], ["Si", 0.9996, 0.3332, 0.5373], ["C", 0.1667, 0.5, 0.5236], ["C", 0.3333, 0.8333, 0.5236], ["C", 0.1667, 1.0, 0.5236], ["C", 0.3333, 0.3333, 0.5236], ["C", 0.5, 0.6667, 0.5236], ["C", 0.5, 0.1667, 0.5236], ["C", 0.6667, 0.5, 0.5236], ["C", 0.8333, 0.8333, 0.5236], ["C", 0.6667, 1.0, 0.5236], ["C", 0.8333, 0.3333, 0.5236], ["C", 0.0, 0.6667, 0.5236], ["C", 0.0, 0.1667, 0.5236], ["Si", 0.1667, 0.5, 0.4827], ["Si", 0.3333, 0.8333, 0.4827], ["Si", 0.1667, 1.0, 0.4827], ["Si", 0.3333, 0.3333, 0.4827], ["Si", 0.5, 0.6667, 0.4827], ["Si", 0.5, 0.1667, 0.4827], ["Si", 0.6667, 0.5, 0.4827], ["Si", 0.8333, 0.8333, 0.4827], ["Si", 0.6667, 1.0, 0.4827], ["Si", 0.8333, 0.3333, 0.4827], ["Si", 0.0, 0.6667, 0.4827], ["Si", 0.0, 0.1667, 0.4827], ["C", 0.1667, 0.6667, 0.4691], ["C", 0.3333, 0.0, 0.4691], ["C", 0.1667, 0.1667, 0.4691], ["C", 0.3333, 0.5, 0.4691], ["C", 0.5, 0.8333, 0.4691], ["C", 0.5, 0.3333, 0.4691], ["C", 0.6667, 0.6667, 0.4691], ["C", 0.8333, 0.0, 0.4691], ["C", 0.6667, 0.1667, 0.4691], ["C", 0.8333, 0.5, 0.4691], ["C", 0.0, 0.8333, 0.4691], ["C", 0.0, 0.3333, 0.4691], ["Si", 0.1667, 0.6667, 0.4284], ["Si", 0.3333, 0.0, 0.4284], ["Si", 0.1667, 0.1667, 0.4284], ["Si", 0.3333, 0.5, 0.4284], ["Si", 0.5, 0.8333, 0.4284], ["Si", 0.5, 0.3333, 0.4284], ["Si", 0.6667, 0.6667, 0.4284], ["Si", 0.8333, 0.0, 0.4284], ["Si", 0.6667, 0.1667, 0.4284], ["Si", 0.8333, 0.5, 0.4284], ["Si", 0.0, 0.8333, 0.4284], ["Si", 0.0, 0.3333, 0.4284], ["C", 1.0, 0.5, 0.4149], ["C", 0.1667, 0.8333, 0.4149], ["C", 0.0, 0.0, 0.4149], ["C", 0.1667, 0.3333, 0.4149], ["C", 0.3333, 0.6667, 0.4149], ["C", 0.3333, 0.1667, 0.4149], ["C", 0.5, 0.5, 0.4149], ["C", 0.6667, 0.8333, 0.4149], ["C", 0.5, 1.0, 0.4149], ["C", 0.6667, 0.3333, 0.4149], ["C", 0.8333, 0.6667, 0.4149], ["C", 0.8333, 0.1667, 0.4149], ["Si", 1.0, 0.5, 0.3741], ["Si", 0.1667, 0.8333, 0.3741], ["Si", 0.0, 0.0, 0.3741], ["Si", 0.1667, 0.3333, 0.3741], ["Si", 0.3333, 0.6667, 0.3741], ["Si", 0.3333, 0.1667, 0.3741], ["Si", 0.5, 0.5, 0.3741], ["Si", 0.6667, 0.8333, 0.3741], ["Si", 0.5, 1.0, 0.3741], ["Si", 0.6667, 0.3333, 0.3741], ["Si", 0.8333, 0.6667, 0.3741], ["Si", 0.8333, 0.1667, 0.3741], ["C", 0.1667, 0.6667, 0.3604], ["C", 0.3333, 0.0, 0.3604], ["C", 0.1667, 0.1667, 0.3604], ["C", 0.3333, 0.5, 0.3604], ["C", 0.5, 0.8333, 0.3604], ["C", 0.5, 0.3333, 0.3604], ["C", 0.6667, 0.6667, 0.3604], ["C", 0.8333, 0.0, 0.3604], ["C", 0.6667, 0.1667, 0.3604], ["C", 0.8333, 0.5, 0.3604], ["C", 0.0, 0.8333, 0.3604], ["C", 0.0, 0.3333, 0.3604], ["H", 0.1667, 0.6667, 0.3374], ["H", 0.3333, 0.0, 0.3374], ["H", 0.1667, 0.1667, 0.3374], ["H", 0.3333, 0.5, 0.3374], ["H", 0.5, 0.8333, 0.3374], ["H", 0.5, 0.3333, 0.3374], ["H", 0.6667, 0.6667, 0.3374], ["H", 0.8333, 0.0, 0.3374], ["H", 0.6667, 0.1667, 0.3374], ["H", 0.8333, 0.5, 0.3374], ["H", 0.0, 0.8333, 0.3374], ["H", 0.0, 0.3333, 0.3374], ["Si", 0.0026, 0.5031, 0.0007], ["Si", 0.166, 0.8334, 0.0009], ["Si", 0.9983, 0.9993, 0.0006], ["Si", 0.1687, 0.3358, 0.9999], ["Si", 0.3352, 0.6665, 0.0008], ["Si", 0.3326, 0.1653, 0.9984], ["Si", 0.5033, 0.4984, 0.0008], ["Si", 0.6678, 0.8323, 0.0011], ["Si", 0.4991, 0.9979, 0.9982], ["Si", 0.6643, 0.3332, 0.0004], ["Si", 0.8333, 0.6682, 0.0018], ["Si", 0.8355, 0.1691, 0.9981], ["C", 0.1689, 0.6676, 0.0142], ["C", 0.3337, 0.9991, 0.0132], ["C", 0.1653, 0.1669, 0.0126], ["C", 0.3357, 0.5, 0.0136], ["C", 0.5011, 0.8333, 0.0133], ["C", 0.4988, 0.3313, 0.0143], ["C", 0.6675, 0.6667, 0.0147], ["C", 0.8332, 0.0024, 0.0134], ["C", 0.6676, 0.1665, 0.0121], ["C", 0.8339, 0.5006, 0.0135], ["C", 0.9997, 0.8342, 0.0144], ["C", 0.0006, 0.3344, 0.0129], ["Si", 0.1673, 0.667, 0.0546], ["Si", 0.3338, 0.0001, 0.0538], ["Si", 0.1666, 0.1668, 0.0538], ["Si", 0.3338, 0.4998, 0.0544], ["Si", 0.5, 0.8335, 0.0542], ["Si", 0.4995, 0.3326, 0.0544], ["Si", 0.6667, 0.6666, 0.0549], ["Si", 0.8334, 0.001, 0.0542], ["Si", 0.6667, 0.1664, 0.0536], ["Si", 0.8333, 0.5, 0.0545], ["Si", 0.0001, 0.8338, 0.0548], ["Si", 0.9998, 0.3331, 0.054], ["C", 0.1667, 0.5, 0.0678], ["C", 0.3333, 0.8333, 0.0678], ["C", 0.1667, 1.0, 0.0678], ["C", 0.3333, 0.3333, 0.0678], ["C", 0.5, 0.6667, 0.0678], ["C", 0.5, 0.1667, 0.0678], ["C", 0.6667, 0.5, 0.0678], ["C", 0.8333, 0.8333, 0.0678], ["C", 0.6667, 1.0, 0.0678], ["C", 0.8333, 0.3333, 0.0678], ["C", 0.0, 0.6667, 0.0678], ["C", 0.0, 0.1667, 0.0678], ["Si", 0.1667, 0.5, 0.1087], ["Si", 0.3333, 0.8333, 0.1087], ["Si", 0.1667, 1.0, 0.1087], ["Si", 0.3333, 0.3333, 0.1087], ["Si", 0.5, 0.6667, 0.1087], ["Si", 0.5, 0.1667, 0.1087], ["Si", 0.6667, 0.5, 0.1087], ["Si", 0.8333, 0.8333, 0.1087], ["Si", 0.6667, 1.0, 0.1087], ["Si", 0.8333, 0.3333, 0.1087], ["Si", 0.0, 0.6667, 0.1087], ["Si", 0.0, 0.1667, 0.1087], ["C", 0.1667, 0.6667, 0.1223], ["C", 0.3333, 0.0, 0.1223], ["C", 0.1667, 0.1667, 0.1223], ["C", 0.3333, 0.5, 0.1223], ["C", 0.5, 0.8333, 0.1223], ["C", 0.5, 0.3333, 0.1223], ["C", 0.6667, 0.6667, 0.1223], ["C", 0.8333, 0.0, 0.1223], ["C", 0.6667, 0.1667, 0.1223], ["C", 0.8333, 0.5, 0.1223], ["C", 0.0, 0.8333, 0.1223], ["C", 0.0, 0.3333, 0.1223], ["Si", 0.1667, 0.6667, 0.163], ["Si", 0.3333, 0.0, 0.163], ["Si", 0.1667, 0.1667, 0.163], ["Si", 0.3333, 0.5, 0.163], ["Si", 0.5, 0.8333, 0.163], ["Si", 0.5, 0.3333, 0.163], ["Si", 0.6667, 0.6667, 0.163], ["Si", 0.8333, 0.0, 0.163], ["Si", 0.6667, 0.1667, 0.163], ["Si", 0.8333, 0.5, 0.163], ["Si", 0.0, 0.8333, 0.163], ["Si", 0.0, 0.3333, 0.163], ["C", 1.0, 0.5, 0.1765], ["C", 0.1667, 0.8333, 0.1765], ["C", 0.0, 0.0, 0.1765], ["C", 0.1667, 0.3333, 0.1765], ["C", 0.3333, 0.6667, 0.1765], ["C", 0.3333, 0.1667, 0.1765], ["C", 0.5, 0.5, 0.1765], ["C", 0.6667, 0.8333, 0.1765], ["C", 0.5, 1.0, 0.1765], ["C", 0.6667, 0.3333, 0.1765], ["C", 0.8333, 0.6667, 0.1765], ["C", 0.8333, 0.1667, 0.1765], ["Si", 1.0, 0.5, 0.2173], ["Si", 0.1667, 0.8333, 0.2173], ["Si", 0.0, 0.0, 0.2173], ["Si", 0.1667, 0.3333, 0.2173], ["Si", 0.3333, 0.6667, 0.2173], ["Si", 0.3333, 0.1667, 0.2173], ["Si", 0.5, 0.5, 0.2173], ["Si", 0.6667, 0.8333, 0.2173], ["Si", 0.5, 1.0, 0.2173], ["Si", 0.6667, 0.3333, 0.2173], ["Si", 0.8333, 0.6667, 0.2173], ["Si", 0.8333, 0.1667, 0.2173], ["C", 0.1667, 0.6667, 0.231], ["C", 0.3333, 0.0, 0.231], ["C", 0.1667, 0.1667, 0.231], ["C", 0.3333, 0.5, 0.231], ["C", 0.5, 0.8333, 0.231], ["C", 0.5, 0.3333, 0.231], ["C", 0.6667, 0.6667, 0.231], ["C", 0.8333, 0.0, 0.231], ["C", 0.6667, 0.1667, 0.231], ["C", 0.8333, 0.5, 0.231], ["C", 0.0, 0.8333, 0.231], ["C", 0.0, 0.3333, 0.231], ["H", 0.1667, 0.6667, 0.254], ["H", 0.3333, 0.0, 0.254], ["H", 0.1667, 0.1667, 0.254], ["H", 0.3333, 0.5, 0.254], ["H", 0.5, 0.8333, 0.254], ["H", 0.5, 0.3333, 0.254], ["H", 0.6667, 0.6667, 0.254], ["H", 0.8333, 0.0, 0.254], ["H", 0.6667, 0.1667, 0.254], ["H", 0.8333, 0.5, 0.254], ["H", 0.0, 0.8333, 0.254], ["H", 0.0, 0.3333, 0.254], ["O", 0.8485, 0.1776, 0.9622], ["O", 0.2865, 0.088, 0.6783], ["O", 0.6767, 0.8253, 0.9659], ["O", 0.3586, 0.8619, 0.8321], ["O", 0.2097, 0.0304, 0.8146], ["O", 0.2297, 0.277, 0.7949], ["O", 0.3349, 0.6581, 0.965], ["Ta", 0.4015, 0.0731, 0.8112], ["Ca", 0.5731, 0.0778, 0.7361], ["O", 0.653, 0.3445, 0.6277], ["Ta", 0.9081, 0.6875, 0.8588], ["O", 0.4966, 0.8354, 0.6712], ["Ta", 0.0754, 0.7942, 0.7254], ["O", 0.9728, 0.9758, 0.9652], ["O", 0.7213, 0.5739, 0.8764], ["O", 0.9104, 0.1826, 0.8796], ["O", 0.7736, 0.9864, 0.683], ["O", 0.2337, 0.2175, 0.7326], ["O", 0.5526, 0.0897, 0.6823], ["O", 0.8249, 0.6544, 0.6271], ["O", 0.8238, 0.6135, 0.8222], ["Ta", 0.8032, 0.9513, 0.7772], ["O", 0.4857, 0.7525, 0.8818], ["Ta", 0.6793, 0.5169, 0.6529], ["O", 0.3314, 0.1628, 0.9644], ["O", 0.5315, 0.3468, 0.9117], ["O", 0.6457, 0.6519, 0.6726], ["O", 0.1079, 0.7452, 0.8677], ["Ta", 0.419, 0.7897, 0.7938], ["O", 0.1856, 0.8082, 0.6951], ["Ta", 0.6694, 0.0265, 0.6591], ["O", 0.9714, 0.8062, 0.919], ["O", 0.005, 0.0489, 0.7677], ["O", 0.8386, 0.5186, 0.9229], ["O", 0.1262, 0.3246, 0.8415], ["O", 0.1504, 0.3325, 0.6266], ["O", 0.5244, 0.5004, 0.9659], ["Ta", 0.8471, 0.176, 0.9199], ["O", 0.3502, 0.6632, 0.6253], ["Ca", 0.9459, 0.0665, 0.7158], ["Ca", 0.4386, 0.1111, 0.9313], ["O", 0.1673, 0.8275, 0.6284], ["O", 0.6548, 0.8577, 0.6279], ["O", 0.5082, 0.4814, 0.8025], ["O", 0.3666, 0.5271, 0.915], ["O", 0.9068, 0.4463, 0.8608], ["O", 0.9317, 0.8641, 0.8574], ["O", 0.7635, 0.2936, 0.7307], ["Ta", 0.4919, 0.6729, 0.6549], ["O", 0.3443, 0.1718, 0.6248], ["O", 0.5077, 0.0314, 0.6282], ["Ta", 0.8785, 0.425, 0.7041], ["O", 0.8254, 0.0372, 0.8119], ["O", 0.7916, 0.9731, 0.9185], ["O", 0.0593, 0.4671, 0.6852], ["Ta", 0.8343, 0.8432, 0.9387], ["O", 0.8137, 0.7715, 0.7792], ["Ca", 0.0613, 0.9098, 0.6602], ["Ta", 0.0213, 0.6706, 0.9379], ["O", 0.5068, 0.996, 0.7881], ["O", 0.499, 0.9882, 0.9634], ["O", 0.3443, 0.5401, 0.6766], ["O", 0.9677, 0.8653, 0.7092], ["O", 0.185, 0.9362, 0.7542], ["O", 0.3783, 0.918, 0.898], ["O", 0.6609, 0.3454, 0.9651], ["Ta", 0.4495, 0.1558, 0.6571], ["O", 0.1416, 0.8149, 0.966], ["O", 0.809, 0.5231, 0.6814], ["O", 0.5919, 0.7777, 0.7892], ["O", 0.5083, 0.1964, 0.8395], ["O", 0.7404, 0.0133, 0.7463], ["Ta", 0.3179, 0.426, 0.8216], ["O", 0.6864, 0.182, 0.9117], ["O", 0.2103, 0.5653, 0.8721], ["O", 0.832, 0.6722, 0.9654], ["Ca", 0.028, 0.0759, 0.8331], ["O", 0.0613, 0.2177, 0.679], ["Ta", 0.0356, 0.3864, 0.8698], ["Ca", 0.5123, 0.836, 0.9314], ["O", 0.3181, 0.7405, 0.7621], ["O", 0.9951, 0.0007, 0.6269], ["Ca", 0.2982, 0.3156, 0.688], ["O", 0.8167, 0.2555, 0.6743], ["Ta", 0.2175, 0.1269, 0.7662], ["Ta", 0.5458, 0.6133, 0.8804], ["O", 0.1761, 0.3593, 0.9645], ["O", 0.033, 0.3726, 0.9148], ["Ta", 0.3009, 0.7771, 0.8703], ["O", 0.4116, 0.4481, 0.8595], ["O", 0.0149, 0.5202, 0.9654], ["O", 0.5157, 0.5198, 0.6266], ["O", 0.8342, 0.1628, 0.6277], ["Ca", 0.2041, 0.6808, 0.659], ["Ta", 0.0032, 0.316, 0.6546], ["Ta", 0.6784, 0.6556, 0.8079], ["O", 0.1752, 0.6604, 0.9207], ["Ca", 0.6643, 0.3282, 0.8735], ["O", 0.3191, 0.5947, 0.8137], ["Ta", 0.6492, 0.4778, 0.9383], ["Ta", 0.2172, 0.5068, 0.9367], ["O", 0.4178, 0.1819, 0.7771], ["O", 0.9679, 0.5888, 0.731], ["O", 0.5198, 0.3454, 0.6732], ["O", 0.6347, 0.7086, 0.8437], ["O", 0.0105, 0.4849, 0.6287], ["O", 0.6587, 0.6686, 0.9195]]}, "structure_after_r2scan": {"lattice_angstrom": [[9.228, 5.328, 0.0], [-9.228, 5.328, 0.0], [0.0, 0.0, 46.338]], "sites_fractional": [["Si", 0.0023, 0.4966, 0.5928], ["Si", 0.1662, 0.8323, 0.5929], ["Si", 0.9994, 0.9999, 0.5924], ["Si", 0.1653, 0.3317, 0.5908], ["Si", 0.3361, 0.6672, 0.5901], ["Si", 0.3326, 0.1671, 0.5898], ["Si", 0.5015, 0.5027, 0.5905], ["Si", 0.6671, 0.8403, 0.5921], ["Si", 0.4989, 0.0048, 0.5919], ["Si", 0.6658, 0.3356, 0.5916], ["Si", 0.8354, 0.6682, 0.5911], ["Si", 0.8342, 0.1649, 0.5907], ["C", 0.1669, 0.6653, 0.5787], ["C", 0.3321, 0.9993, 0.5779], ["C", 0.1664, 0.1668, 0.5776], ["C", 0.3337, 0.499, 0.5776], ["C", 0.5002, 0.8377, 0.578], ["C", 0.5008, 0.3358, 0.5774], ["C", 0.6683, 0.6714, 0.5784], ["C", 0.8332, 0.0003, 0.5776], ["C", 0.6678, 0.1691, 0.5786], ["C", 0.8355, 0.5, 0.5788], ["C", 0.0008, 0.8332, 0.5783], ["C", 0.999, 0.3317, 0.5775], ["Si", 0.1662, 0.6663, 0.5376], ["Si", 0.3328, 0.9991, 0.5373], ["Si", 0.1662, 0.1664, 0.5372], ["Si", 0.3332, 0.4992, 0.5369], ["Si", 0.5001, 0.8347, 0.5372], ["Si", 0.5002, 0.334, 0.5369], ["Si", 0.6673, 0.6682, 0.5374], ["Si", 0.8332, 0.9997, 0.5372], ["Si", 0.6668, 0.1672, 0.5374], ["Si", 0.8341, 0.4998, 0.5376], ["Si", 0.0002, 0.8333, 0.5376], ["Si", 0.9995, 0.3329, 0.537], ["C", 0.1667, 0.5, 0.5236], ["C", 0.3333, 0.8333, 0.5236], ["C", 0.1667, 1.0, 0.5236], ["C", 0.3333, 0.3333, 0.5236], ["C", 0.5, 0.6667, 0.5236], ["C", 0.5, 0.1667, 0.5236], ["C", 0.6667, 0.5, 0.5236], ["C", 0.8333, 0.8333, 0.5236], ["C", 0.6667, 1.0, 0.5236], ["C", 0.8333, 0.3333, 0.5236], ["C", 0.0, 0.6667, 0.5236], ["C", 0.0, 0.1667, 0.5236], ["Si", 0.1667, 0.5, 0.4827], ["Si", 0.3333, 0.8333, 0.4827], ["Si", 0.1667, 1.0, 0.4827], ["Si", 0.3333, 0.3333, 0.4827], ["Si", 0.5, 0.6667, 0.4827], ["Si", 0.5, 0.1667, 0.4827], ["Si", 0.6667, 0.5, 0.4827], ["Si", 0.8333, 0.8333, 0.4827], ["Si", 0.6667, 1.0, 0.4827], ["Si", 0.8333, 0.3333, 0.4827], ["Si", 0.0, 0.6667, 0.4827], ["Si", 0.0, 0.1667, 0.4827], ["C", 0.1667, 0.6667, 0.4691], ["C", 0.3333, 0.0, 0.4691], ["C", 0.1667, 0.1667, 0.4691], ["C", 0.3333, 0.5, 0.4691], ["C", 0.5, 0.8333, 0.4691], ["C", 0.5, 0.3333, 0.4691], ["C", 0.6667, 0.6667, 0.4691], ["C", 0.8333, 0.0, 0.4691], ["C", 0.6667, 0.1667, 0.4691], ["C", 0.8333, 0.5, 0.4691], ["C", 0.0, 0.8333, 0.4691], ["C", 0.0, 0.3333, 0.4691], ["Si", 0.1667, 0.6667, 0.4284], ["Si", 0.3333, 0.0, 0.4284], ["Si", 0.1667, 0.1667, 0.4284], ["Si", 0.3333, 0.5, 0.4284], ["Si", 0.5, 0.8333, 0.4284], ["Si", 0.5, 0.3333, 0.4284], ["Si", 0.6667, 0.6667, 0.4284], ["Si", 0.8333, 0.0, 0.4284], ["Si", 0.6667, 0.1667, 0.4284], ["Si", 0.8333, 0.5, 0.4284], ["Si", 0.0, 0.8333, 0.4284], ["Si", 0.0, 0.3333, 0.4284], ["C", 1.0, 0.5, 0.4149], ["C", 0.1667, 0.8333, 0.4149], ["C", 0.0, 0.0, 0.4149], ["C", 0.1667, 0.3333, 0.4149], ["C", 0.3333, 0.6667, 0.4149], ["C", 0.3333, 0.1667, 0.4149], ["C", 0.5, 0.5, 0.4149], ["C", 0.6667, 0.8333, 0.4149], ["C", 0.5, 1.0, 0.4149], ["C", 0.6667, 0.3333, 0.4149], ["C", 0.8333, 0.6667, 0.4149], ["C", 0.8333, 0.1667, 0.4149], ["Si", 1.0, 0.5, 0.3741], ["Si", 0.1667, 0.8333, 0.3741], ["Si", 0.0, 0.0, 0.3741], ["Si", 0.1667, 0.3333, 0.3741], ["Si", 0.3333, 0.6667, 0.3741], ["Si", 0.3333, 0.1667, 0.3741], ["Si", 0.5, 0.5, 0.3741], ["Si", 0.6667, 0.8333, 0.3741], ["Si", 0.5, 1.0, 0.3741], ["Si", 0.6667, 0.3333, 0.3741], ["Si", 0.8333, 0.6667, 0.3741], ["Si", 0.8333, 0.1667, 0.3741], ["C", 0.1667, 0.6667, 0.3604], ["C", 0.3333, 0.0, 0.3604], ["C", 0.1667, 0.1667, 0.3604], ["C", 0.3333, 0.5, 0.3604], ["C", 0.5, 0.8333, 0.3604], ["C", 0.5, 0.3333, 0.3604], ["C", 0.6667, 0.6667, 0.3604], ["C", 0.8333, 0.0, 0.3604], ["C", 0.6667, 0.1667, 0.3604], ["C", 0.8333, 0.5, 0.3604], ["C", 0.0, 0.8333, 0.3604], ["C", 0.0, 0.3333, 0.3604], ["H", 0.1667, 0.6667, 0.3374], ["H", 0.3333, 0.0, 0.3374], ["H", 0.1667, 0.1667, 0.3374], ["H", 0.3333, 0.5, 0.3374], ["H", 0.5, 0.8333, 0.3374], ["H", 0.5, 0.3333, 0.3374], ["H", 0.6667, 0.6667, 0.3374], ["H", 0.8333, 0.0, 0.3374], ["H", 0.6667, 0.1667, 0.3374], ["H", 0.8333, 0.5, 0.3374], ["H", 0.0, 0.8333, 0.3374], ["H", 0.0, 0.3333, 0.3374], ["Si", 0.0019, 0.5014, 0.0002], ["Si", 0.1649, 0.832, 0.0006], ["Si", 0.997, 0.9979, 0.0005], ["Si", 0.1668, 0.3332, 0.0003], ["Si", 0.3333, 0.6648, 0.0007], ["Si", 0.3309, 0.1645, 0.9985], ["Si", 0.5023, 0.4972, 0.0005], ["Si", 0.666, 0.8303, 0.0008], ["Si", 0.4972, 0.9967, 0.9984], ["Si", 0.6631, 0.3312, 0.0005], ["Si", 0.832, 0.6664, 0.0017], ["Si", 0.8336, 0.1671, 0.9986], ["C", 0.1675, 0.6664, 0.0139], ["C", 0.3321, 0.998, 0.013], ["C", 0.1638, 0.1652, 0.0127], ["C", 0.3348, 0.4986, 0.0134], ["C", 0.4997, 0.8317, 0.013], ["C", 0.4979, 0.3304, 0.0141], ["C", 0.6663, 0.6654, 0.0144], ["C", 0.8316, 0.0003, 0.0132], ["C", 0.6659, 0.165, 0.0122], ["C", 0.8333, 0.4992, 0.0131], ["C", 0.9989, 0.8328, 0.014], ["C", 0.9993, 0.3332, 0.0129], ["Si", 0.1671, 0.6668, 0.0545], ["Si", 0.3334, 0.9997, 0.0538], ["Si", 0.1661, 0.1663, 0.054], ["Si", 0.3337, 0.4996, 0.0543], ["Si", 0.4997, 0.8331, 0.0541], ["Si", 0.4993, 0.3324, 0.0543], ["Si", 0.6665, 0.6663, 0.0548], ["Si", 0.833, 0.0005, 0.0542], ["Si", 0.6663, 0.1661, 0.0537], ["Si", 0.8333, 0.4998, 0.0543], ["Si", 0.9999, 0.8335, 0.0547], ["Si", 0.9995, 0.333, 0.0541], ["C", 0.1667, 0.5, 0.0678], ["C", 0.3333, 0.8333, 0.0678], ["C", 0.1667, 1.0, 0.0678], ["C", 0.3333, 0.3333, 0.0678], ["C", 0.5, 0.6667, 0.0678], ["C", 0.5, 0.1667, 0.0678], ["C", 0.6667, 0.5, 0.0678], ["C", 0.8333, 0.8333, 0.0678], ["C", 0.6667, 1.0, 0.0678], ["C", 0.8333, 0.3333, 0.0678], ["C", 0.0, 0.6667, 0.0678], ["C", 0.0, 0.1667, 0.0678], ["Si", 0.1667, 0.5, 0.1087], ["Si", 0.3333, 0.8333, 0.1087], ["Si", 0.1667, 1.0, 0.1087], ["Si", 0.3333, 0.3333, 0.1087], ["Si", 0.5, 0.6667, 0.1087], ["Si", 0.5, 0.1667, 0.1087], ["Si", 0.6667, 0.5, 0.1087], ["Si", 0.8333, 0.8333, 0.1087], ["Si", 0.6667, 1.0, 0.1087], ["Si", 0.8333, 0.3333, 0.1087], ["Si", 0.0, 0.6667, 0.1087], ["Si", 0.0, 0.1667, 0.1087], ["C", 0.1667, 0.6667, 0.1223], ["C", 0.3333, 0.0, 0.1223], ["C", 0.1667, 0.1667, 0.1223], ["C", 0.3333, 0.5, 0.1223], ["C", 0.5, 0.8333, 0.1223], ["C", 0.5, 0.3333, 0.1223], ["C", 0.6667, 0.6667, 0.1223], ["C", 0.8333, 0.0, 0.1223], ["C", 0.6667, 0.1667, 0.1223], ["C", 0.8333, 0.5, 0.1223], ["C", 0.0, 0.8333, 0.1223], ["C", 0.0, 0.3333, 0.1223], ["Si", 0.1667, 0.6667, 0.163], ["Si", 0.3333, 0.0, 0.163], ["Si", 0.1667, 0.1667, 0.163], ["Si", 0.3333, 0.5, 0.163], ["Si", 0.5, 0.8333, 0.163], ["Si", 0.5, 0.3333, 0.163], ["Si", 0.6667, 0.6667, 0.163], ["Si", 0.8333, 0.0, 0.163], ["Si", 0.6667, 0.1667, 0.163], ["Si", 0.8333, 0.5, 0.163], ["Si", 0.0, 0.8333, 0.163], ["Si", 0.0, 0.3333, 0.163], ["C", 1.0, 0.5, 0.1765], ["C", 0.1667, 0.8333, 0.1765], ["C", 0.0, 0.0, 0.1765], ["C", 0.1667, 0.3333, 0.1765], ["C", 0.3333, 0.6667, 0.1765], ["C", 0.3333, 0.1667, 0.1765], ["C", 0.5, 0.5, 0.1765], ["C", 0.6667, 0.8333, 0.1765], ["C", 0.5, 1.0, 0.1765], ["C", 0.6667, 0.3333, 0.1765], ["C", 0.8333, 0.6667, 0.1765], ["C", 0.8333, 0.1667, 0.1765], ["Si", 1.0, 0.5, 0.2173], ["Si", 0.1667, 0.8333, 0.2173], ["Si", 0.0, 0.0, 0.2173], ["Si", 0.1667, 0.3333, 0.2173], ["Si", 0.3333, 0.6667, 0.2173], ["Si", 0.3333, 0.1667, 0.2173], ["Si", 0.5, 0.5, 0.2173], ["Si", 0.6667, 0.8333, 0.2173], ["Si", 0.5, 1.0, 0.2173], ["Si", 0.6667, 0.3333, 0.2173], ["Si", 0.8333, 0.6667, 0.2173], ["Si", 0.8333, 0.1667, 0.2173], ["C", 0.1667, 0.6667, 0.231], ["C", 0.3333, 0.0, 0.231], ["C", 0.1667, 0.1667, 0.231], ["C", 0.3333, 0.5, 0.231], ["C", 0.5, 0.8333, 0.231], ["C", 0.5, 0.3333, 0.231], ["C", 0.6667, 0.6667, 0.231], ["C", 0.8333, 0.0, 0.231], ["C", 0.6667, 0.1667, 0.231], ["C", 0.8333, 0.5, 0.231], ["C", 0.0, 0.8333, 0.231], ["C", 0.0, 0.3333, 0.231], ["H", 0.1667, 0.6667, 0.254], ["H", 0.3333, 0.0, 0.254], ["H", 0.1667, 0.1667, 0.254], ["H", 0.3333, 0.5, 0.254], ["H", 0.5, 0.8333, 0.254], ["H", 0.5, 0.3333, 0.254], ["H", 0.6667, 0.6667, 0.254], ["H", 0.8333, 0.0, 0.254], ["H", 0.6667, 0.1667, 0.254], ["H", 0.8333, 0.5, 0.254], ["H", 0.0, 0.8333, 0.254], ["H", 0.0, 0.3333, 0.254], ["O", 0.8434, 0.1729, 0.9626], ["O", 0.2862, 0.0844, 0.6785], ["O", 0.6726, 0.8204, 0.9653], ["O", 0.3491, 0.8377, 0.8331], ["O", 0.2041, 0.9953, 0.8138], ["O", 0.2249, 0.2491, 0.7982], ["O", 0.3297, 0.6547, 0.9647], ["Ta", 0.3987, 0.0507, 0.8113], ["Ca", 0.5779, 0.0582, 0.7326], ["O", 0.6515, 0.3423, 0.6274], ["Ta", 0.8943, 0.6241, 0.8518], ["O", 0.4983, 0.832, 0.6716], ["Ta", 0.0711, 0.7823, 0.7248], ["O", 0.9715, 0.9742, 0.965], ["O", 0.7303, 0.5551, 0.8737], ["O", 0.8716, 0.1769, 0.8788], ["O", 0.7762, 0.9869, 0.6825], ["O", 0.2176, 0.1985, 0.7347], ["O", 0.5528, 0.0864, 0.6818], ["O", 0.8243, 0.6515, 0.6269], ["O", 0.7852, 0.5285, 0.8175], ["Ta", 0.7893, 0.9233, 0.7778], ["O", 0.4671, 0.7387, 0.8836], ["Ta", 0.6786, 0.5144, 0.6526], ["O", 0.3271, 0.1632, 0.9645], ["O", 0.5316, 0.3436, 0.9112], ["O", 0.6461, 0.6498, 0.6724], ["O", 0.0935, 0.7359, 0.8665], ["Ta", 0.4085, 0.761, 0.7951], ["O", 0.1773, 0.7969, 0.6939], ["Ta", 0.6695, 0.0226, 0.6583], ["O", 0.9722, 0.8082, 0.919], ["O", 0.999, 0.015, 0.7721], ["O", 0.8378, 0.5156, 0.9229], ["O", 0.1183, 0.2925, 0.8444], ["O", 0.1507, 0.33, 0.6261], ["O", 0.5232, 0.4986, 0.9654], ["Ta", 0.8351, 0.1685, 0.9207], ["O", 0.3509, 0.6624, 0.6251], ["Ca", 0.9457, 0.0608, 0.7159], ["Ca", 0.427, 0.1039, 0.9318], ["O", 0.1659, 0.8263, 0.6279], ["O", 0.6537, 0.854, 0.6277], ["O", 0.5064, 0.4728, 0.8059], ["O", 0.3545, 0.5152, 0.9159], ["O", 0.9079, 0.4358, 0.8561], ["O", 0.8863, 0.7827, 0.8353], ["O", 0.7659, 0.2755, 0.7296], ["Ta", 0.4901, 0.6682, 0.6549], ["O", 0.3427, 0.1677, 0.6247], ["O", 0.5087, 0.0288, 0.6279], ["Ta", 0.8762, 0.414, 0.7035], ["O", 0.8157, 0.0165, 0.8116], ["O", 0.7925, 0.9703, 0.918], ["O", 0.0565, 0.4598, 0.6845], ["Ta", 0.8326, 0.8401, 0.9392], ["O", 0.7956, 0.739, 0.7787], ["Ca", 0.0623, 0.9106, 0.6594], ["Ta", 0.0192, 0.6705, 0.9372], ["O", 0.4957, 0.9688, 0.7882], ["O", 0.4937, 0.9861, 0.9636], ["O", 0.3429, 0.532, 0.6761], ["O", 0.9668, 0.8589, 0.7093], ["O", 0.1905, 0.9227, 0.7533], ["O", 0.3663, 0.9131, 0.8981], ["O", 0.6592, 0.341, 0.965], ["Ta", 0.4484, 0.1533, 0.6567], ["O", 0.1419, 0.8125, 0.9653], ["O", 0.8042, 0.5108, 0.681], ["O", 0.5845, 0.7582, 0.7905], ["O", 0.499, 0.1721, 0.8405], ["O", 0.7431, 0.995, 0.7461], ["Ta", 0.3192, 0.4057, 0.8234], ["O", 0.6684, 0.1669, 0.9143], ["O", 0.1962, 0.552, 0.8708], ["O", 0.8304, 0.6696, 0.965], ["Ca", 0.0244, 0.0446, 0.8281], ["O", 0.0628, 0.2128, 0.679], ["Ta", 0.0297, 0.3666, 0.8689], ["Ca", 0.5037, 0.8335, 0.9324], ["O", 0.3114, 0.7105, 0.7629], ["O", 0.9946, 0.9997, 0.6264], ["Ca", 0.2985, 0.3111, 0.6904], ["O", 0.8151, 0.2511, 0.6727], ["Ta", 0.2118, 0.1039, 0.7673], ["Ta", 0.5327, 0.6047, 0.8816], ["O", 0.1713, 0.3524, 0.9647], ["O", 0.0301, 0.3562, 0.9138], ["Ta", 0.2856, 0.7647, 0.8718], ["O", 0.4022, 0.4296, 0.8622], ["O", 0.0166, 0.5172, 0.9645], ["O", 0.516, 0.5185, 0.6264], ["O", 0.8353, 0.1587, 0.6271], ["Ca", 0.1962, 0.6729, 0.6571], ["Ta", 0.0045, 0.3095, 0.6538], ["Ta", 0.6915, 0.6414, 0.8116], ["O", 0.168, 0.6526, 0.9189], ["Ca", 0.6582, 0.3011, 0.8735], ["O", 0.304, 0.5642, 0.8142], ["Ta", 0.6467, 0.4721, 0.9384], ["Ta", 0.2071, 0.4986, 0.9376], ["O", 0.4134, 0.1651, 0.7782], ["O", 0.9632, 0.5783, 0.7305], ["O", 0.5151, 0.3425, 0.6727], ["O", 0.617, 0.6924, 0.8463], ["O", 0.0105, 0.4804, 0.6283], ["O", 0.6608, 0.6617, 0.9176]]}, "definitions": "The barrier for holes is the channel's valence edge less the insulator's, and that for electrons is the insulator's conduction edge less the channel's. By our own rule, the glass's valence edge passes over one filled level for every 20 anions, which in oxides usually puts it 0.2 to 0.7 eV under the highest, and with nitrogen can put it further. Its conduction edge passes over up to as many empty levels that are spread over fewer than ten atoms.", "run_times": ["r²SCAN and HSE06 on the channel's crystal (8 atoms): 8 s on 16 vCPUs (Intel Xeon).", "melt, quench and vibrations of the glass with PET-MAD, 6 runs (104 atoms): 1,608 to 1,800 s each on 4 vCPUs (AMD EPYC).", "r²SCAN relaxation of the glass in the DFT code, 6 runs (104 atoms): 127 to 1,175 s each on 16 vCPUs (AMD EPYC, Intel Xeon).", "levels of the glass in the DFT code, once with HSE06 and twice with dielectric-dependent PBE0, 6 runs (104 atoms): 307 to 960 s each on 16 vCPUs (AMD EPYC, Intel Xeon).", "melt and quench of the insulator on the channel with PET-MAD, 10 runs (275 atoms): 1,009 to 2,356 s each on 16 vCPUs (AMD EPYC).", "r²SCAN relaxation of the stack in the DFT code, 10 runs (371 atoms): 223 to 1,055 s each on 16 vCPUs (AMD EPYC, Intel Xeon)."]}